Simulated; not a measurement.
{"formula": "Sr2In3Bi3", "space_group": "Pmmm", "property": "surface energy and work function", "of": {"face": "(0 1 0)", "terminations": ["InBi (out of In3Bi), with Sr2Bi2 at 2.53 Å beneath it as cut", "2 In (out of In3Bi), with Sr2Bi2 at 2.53 Å beneath it as cut"]}, "method": {"name": "r²SCAN+rVV10 on a slab", "program": "dft", "known_error": "In our r²SCAN tests, work functions were 0.2 eV too low on average and up to 0.7 (37 faces of 16 crystals), and five elements' mean surface energies within 21% of measurement; compounds' are untested."}, "notes": ["The surface stress is rough: in our test on one face of a metal, it went from 0.8 to 1.9 N/m with the mesh and the thickness.", "The cut shares one plane's atoms unevenly between the two sides, and a face that ends in a whole plane can have very different values.", "The cut breaks 16.8 In–Bi (3.41 to 3.66 Å), 12.6 Sr–In (3.50 to 3.54 Å), 4.2 Bi–Bi (3.49 Å), 4.2 In–In (3.32 Å) and 4.2 Sr–Bi (3.52 Å) bonds per nm², for the two new faces together.", "The slab's two sides differ, so its energy and stress are their means, and any pair of numbers is in the order of the terminations.", "The slab is bare and stoichiometric. A learned potential (PET-OMat) chose its cut and starting positions, from which r²SCAN+rVV10 relaxed it, with its middle held. A reconstruction may have been missed, and no other thickness was tried.", "The values leave out spin–orbit coupling."], "structure": {"cell": {"a": 4.817, "b": 5.058, "c": 9.866}, "sites": [["Sr", "2q", 0, 0, 0.2515], ["In", "1e", 0, 0.5, 0], ["In", "2t", 0.5, 0.5, 0.2312], ["Bi", "1b", 0.5, 0, 0], ["Bi", "1d", 0.5, 0, 0.5], ["Bi", "1g", 0, 0.5, 0.5]], "relaxed_in": "r²SCAN+rVV10", "starting_structure": "a calculated one from the Alexandria database", "slab": {"atoms": 24, "thickness_A": 15.2, "surface_cell": {"a": 4.82, "b": 9.87, "gamma": 90.0}}}, "values": {"mean_surface_energy_J_per_m2": 0.64, "work_function_eV": [4.13, 4.09], "mean_tensile_surface_stress_averaged_over_directions_N_per_m": 0.6, "outer_atoms_move_out_from_slab_middle_A": [{"In": -0.04, "Bi": -0.18}, {"In": -0.11}]}, "ground_state": {"method": "r²SCAN+rVV10", "program": "dft", "energy_above_hull_meV_per_atom": 72, "magnetic_order": "none"}, "notes_on_the_results": {"notes": ["Another cut of this face gives 0.58 J/m², as the mean of its two sides."]}, "run_times": {"this_property": ["The learned potential PET-OMat, first guess at the structure, which DFT may not use (8 atoms): 6 s on 4 vCPUs (Intel Xeon).", "The learned potential PET-OMat, screening and relaxations of candidate slabs, 3 runs (at most 112 atoms): from 22 s (1 face) to 3.8 min (12 faces) on 16 vCPUs, summing to 4.8 min.", "r²SCAN+rVV10 relaxation in a fixed cell, 6 runs (cell with vacuum): from 20 s (16 atoms, 64 k-points, 4 steps) to 3.5 min (32 atoms, 32 k-points, 12 steps) on 16 vCPUs, summing to 8.8 min.", "r²SCAN+rVV10 single point, 10 runs: from 9 s (8 atoms, 936 k-points) to 3.1 min (32 atoms, 66 k-points, cell with vacuum) on 16 vCPUs, summing to 10 min.", "Together these used 6.3 vCPU-hours.", "These runs were for 6 cuts of its faces together."]}}